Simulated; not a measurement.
{"property": "capture of carriers at a defect's level", "host": "β-Ga₂O₃", "formula": "Ga2O3", "space_group": "C2/m", "defect": "Hf on a site of Ga next to a vacancy of Ga", "symbol": "Hf_Ga–v_Ga", "level": "(0/-1)", "lies_on": "site 1 of Ga's 2 kinds (4 O at a mean 1.84 Å in the crystal) and site 1 of Ga's 2 kinds (4 O at a mean 1.84 Å in the crystal)", "series": ["Capture at the levels of Hf_Ga–v_Ga in β-Ga₂O₃", "Capture at the (0/-1) level of Hf_Ga in β-Ga₂O₃, alone and with a neighbouring defect", "Capture at the (0/-1) level of v_Ga in β-Ga₂O₃, alone and with a neighbouring defect"], "method": "Every value is calculated by DFT, and not measured, in our plane-wave PAW DFT code. Each is under its method's name: the screened hybrid HSE06; DD-r²SCAN, which is r²SCAN with a share of 1/ε∞ = 0.265 of unscreened exact exchange; the middle-range hybrid HISS; or plain r²SCAN, whose gap is too narrow. The cell has 170 sites, on r²SCAN's lattice, with one mean-value k-point and smooth cutoffs centred on 510 eV (HSE06 and HISS) and 540 eV (DD-r²SCAN and r²SCAN). Each charge's start came from a search of many sites, shapes and spins in r²SCAN and HSE06, on an earlier build, or from further HSE06 relaxations that bettered it. HSE06 relaxed those starts. To find two states that a downhill path joins, one charge's structure is then given the other charge and relaxed. Each method relaxed both states at those spins, and followed each along the line through the minima, with closed shells kept unpolarised. Lower electronic states were searched for at both minima's structures, and not at the other points. The points take a looser SCF tolerance than the default, which moved a test's energy by under 0.2 meV. Where the carrier leaves its orbital on the defect, the difference of the two curves is extended as a straight line. Levels have Kumagai and Oba's correction (Phys. Rev. B 89, 195205), and count from that method's own band edges. The ions beyond the cell are added, as a second vibration that a point charge displaces, to the relaxation energies, Huang–Rhys factors, light, barriers and cross-sections. Cross-sections follow Alkauskas, Yan and Van de Walle (Phys. Rev. B 90, 075202), on each method's anharmonic curves. All take HSE06's electron–phonon coupling with the bands within 26 meV of the edge, uncorrected for the cell's charge, and a point charge's Sommerfeld factor at HSE06's harmonic mean mass. That analysis is by our own code. There is no spin–orbit coupling, dispersion term, vibrational entropy or narrowing of the gap by vibrations.", "lab_check": {"result": "This kind missed most of the marks that were set before it was compared with measurements. Only its levels passed. The figures are HSE06's, mostly for Si, Ge and GaN, and no gate oxide or silicon nitride was checked.", "levels": "Passed in HSE06 and DD-r²SCAN, and missed in the other two. 55 of 57 were found, and missed by 0.13 eV on average (10% of the gap), and by up to 0.67. DD-r²SCAN's missed by 0.13, HISS's by 0.18 and r²SCAN's by 0.28. Differences within a host missed by 0.14 eV, which is 90% of their mean size, though those over 0.2 eV had the right sign in 93% of pairs. The only three in oxides (Ga₂O₃ and ZnO) were all about 0.4 eV too shallow (34 to 71% of their depth). HSE06's gaps of GaN and AlN are 8% too narrow, and the other hybrids' 5 to 16% too wide. Oxides' gaps may be further off.", "relaxation_energies": "Missed. 20 were too large by 0.17 eV on average (53% of the measured mean), as an offset and not a factor, and the other hybrids' were larger still. In GaN about 0.07 eV of that comes from how the measured ones are defined. Changes within a host were good to 28%, and those over 0.1 eV had the right sign in 96% of pairs. Ten phonon energies were 37% too low, largely as they leave out the ions beyond the cell.", "light": "Missed. All 16 energies were too low, by 0.45 eV on average (17%; DD-r²SCAN's missed by 12% and HISS's by 11%) and by up to 1.3 in ZnO, though changes over 0.2 eV within a host all had the right sign. Ten widths in GaN were within 11% on average, but their order was unreliable.", "cross_sections": "Missed badly. 30 of 44 got a value. The 16 that release under three times their relaxation energy were off by a median factor of 10, and by up to 10⁵. The other 14 were off by a median factor of about 6,000, and by up to 10¹⁰ or more, nearly all too low, as were all 7 at attractive centres.", "barriers": "Missed. The cross-sections' own had a value for only 11, which missed by 0.02 eV on average, or as much as their size. Of the 16 classical barriers on the curves, 8 were under 0.1 eV, and the rest were 0.12 to 2.3 eV. So a high barrier or a small cross-section here doesn't show that the real capture is slow."}, "known_error": "A random sample, of 69 levels of 25 defects, was repeated in HSE06 in a cell about twice as large, at one k-point. In gaps over 2 eV the levels moved by 0.3% of the gap on average, the relaxation energies by 1.5% of their mean and the barriers by 5% of theirs. In narrower gaps those were 1.3%, 7% and 27%, the last mostly in a few cases. Cross-sections typically moved under twofold, but at worst by over 10⁵ (in Ge). By the later, fuller set of those repeats, about one in nine distances between the minima, and one in seven Huang–Rhys factors, moved by 10% or more. Searching 26 crossings in all coordinates changed their barriers by about 20% of their mean, and lowered 5 by over 0.1 eV. In a small cell, VASP's HSE06 repeated 172 sums of the two relaxation energies to 0.3% of their mean in the wider gaps, and to 0.5% in the narrower. In one more it ended in another electronic state, and was 55% higher. A barrier that rests on an extended curve is rough. Searching 61 defects again, with three times the random moves, found a lower state at 7 of their 183 stable charges (4%).", "definitions": "Q is the mass-weighted distance along the straight line from the higher charge's minimum (x = 0) to the lower's (x = 1). A charge's relaxation energy is its energy at the other's structure above its own minimum. Its phonon energy is from the cell's curvature along Q about that minimum, and its Huang–Rhys factor counts the phonons in its relaxation. A barrier on the curves is the least classical energy at which the two states meet, with the carrier at its band's edge. Tunnelling or a crossing off the line can make a real activation energy far lower, and a repulsive centre's field adds to it. Marcus's is (released − λ)²/4λ, for the mean relaxation energy λ, where the two are within twofold. A capture is inverted if it releases more than the final charge's relaxation energy. Light's energies are vertical ones, between the level and that band's edge. They're given where they lie in the gap and both charges keep the carrier on the defect, and don't show that it glows. A width is at half height, for a Gaussian. It takes one vibration along the line for all those in the cell, and so is narrower than they would give wherever soft and stiff ones both take part. A cross-section is for direct capture by many phonons alone, into one final structure, and is the coefficient over √(3kT/m), with the density-of-states mass. It leaves out capture through excited or hydrogen-like states, other vibrations, Auger capture and light, so a real one can be far larger. The carrier is taken to be in its band, though many oxides trap holes by themselves. A host's atom between the sites, with an empty site beside it, has sometimes just swung aside by about 1 Å, with its bonds whole. A small v is a vacancy.", "notes_with_values_in_HSE06_unless_they_name_another_method": ["In this host HSE06 traps a hole with no defect, about 0.24 eV from its band's edge. So a defect binds one only by as much as its level is deeper than that.", "Some of these results are doubtful; see the notes after them."], "band_gap_eV": {"HSE06": 4.21, "DD-r²SCAN": 5.54, "HISS": 5.39, "r²SCAN": 3.02}, "level_above_valence_band_eV": {"HSE06": 1.9, "DD-r²SCAN": 2.75, "HISS": 2.58, "r²SCAN": 1.03}, "distance_between_the_minima_u½Å": {"HSE06": 2.72, "DD-r²SCAN": 2.74, "HISS": 2.83, "r²SCAN": 2.6}, "longest_move_of_an_atom_Å": {"HSE06": 0.21, "DD-r²SCAN": 0.21, "HISS": 0.22, "r²SCAN": 0.2}, "part_of_each_relaxation_energy_from_ions_beyond_the_cell_eV": 0.3, "states": [{"charge": 0, "net_spin_μB": 2, "structure_in_HSE06": "One Hf lies between the sites, with 6 O at 2.06 to 2.07 Å. A 4-fold site of Ga is empty, 1.80 Å from the Hf. A 4-fold site of Ga is empty, 1.80 Å from the Hf. The two empty sites are 3.61 Å apart.", "relaxation_is_a_rough_one_from_an_extended_curve_in": "r²SCAN", "relaxation_energy_eV": {"HSE06": 1.27, "DD-r²SCAN": 1.38, "HISS": 1.43, "r²SCAN": 0.98}, "phonon_energy_meV": {"HSE06": 33, "DD-r²SCAN": 34, "HISS": 34, "r²SCAN": 32}, "Huang_Rhys_factor": {"HSE06": 33.0, "DD-r²SCAN": 35.0, "HISS": 37.0, "r²SCAN": 25.0}}, {"charge": -1, "net_spin_μB": 1, "structure_in_HSE06": "One Hf lies between the sites, with 6 O at 2.05 to 2.08 Å. A 4-fold site of Ga is empty, 1.75 Å from the Hf. A 4-fold site of Ga is empty, 1.86 Å from the Hf. The two empty sites are 3.61 Å apart.", "relaxation_energy_eV": {"HSE06": 1.27, "DD-r²SCAN": 1.39, "HISS": 1.45, "r²SCAN": 0.83}, "phonon_energy_meV": {"HSE06": 36, "DD-r²SCAN": 37, "HISS": 37, "r²SCAN": 34}, "Huang_Rhys_factor": {"HSE06": 31.0, "DD-r²SCAN": 33.0, "HISS": 35.0, "r²SCAN": 19.0}}], "electron_capture": {"reaction": "Hf_Ga–v_Ga(0) + e⁻ → Hf_Ga–v_Ga(-1)", "centre": "neutral", "energy_released_eV": {"HSE06": 2.31, "DD-r²SCAN": 2.79, "HISS": 2.81, "r²SCAN": 1.99}, "barrier_rests_on_an_extended_curve_in": "HSE06, DD-r²SCAN and HISS", "Marcus's_barrier_eV": {"HSE06": 0.21, "DD-r²SCAN": 0.36, "HISS": 0.32, "r²SCAN": 0.33}, "emitted_light_eV": {"HSE06": 1.04, "DD-r²SCAN": 1.4, "HISS": 1.36, "r²SCAN": 1.16}, "its_width_at_0_K_eV": {"DD-r²SCAN": 0.57, "HISS": 0.58, "r²SCAN": 0.41}, "absorbed_light_that_frees_the_carrier_eV": {"HSE06": 3.58, "DD-r²SCAN": 4.17, "HISS": 4.24}, "direct_multiphonon_cross_section_at_300_K_cm²": {"HSE06": 4.9e-18, "DD-r²SCAN": 4.8e-20, "HISS": 1e-19, "r²SCAN": 2.1e-21}, "its_range_among_the_hybrids_in_decades": 2.0, "in_HSE06": {"coupling_eV_per_u½Å": 0.0079, "coupling_taken_at": "Hf_Ga–v_Ga(-1)", "Sommerfeld_factor_at_300_K": 1.0, "coefficient_at_300_K_cm³_per_s": 1.1e-10, "cross_section_cm²": {"150 K": 2e-18, "450 K": 1.1e-17}, "its_activation_energy_near_300_K_eV": 0.05}}, "hole_capture": {"reaction": "Hf_Ga–v_Ga(-1) + h⁺ → Hf_Ga–v_Ga(0)", "centre": "attractive", "energy_released_eV": {"HSE06": 1.9, "DD-r²SCAN": 2.75, "HISS": 2.58, "r²SCAN": 1.03}, "barrier_rests_on_an_extended_curve_in": "HSE06, DD-r²SCAN, HISS and r²SCAN", "barrier_on_the_curves_eV": {"HSE06": 0.09, "r²SCAN": 0.0}, "Marcus's_barrier_eV": {"HSE06": 0.08, "DD-r²SCAN": 0.34, "HISS": 0.23, "r²SCAN": 0.0}, "emitted_light_eV": {"HSE06": 0.63, "DD-r²SCAN": 1.37, "HISS": 1.15}, "its_width_at_0_K_eV": {"DD-r²SCAN": 0.58, "HISS": 0.59}, "absorbed_light_that_frees_the_carrier_eV": {"HSE06": 3.17, "DD-r²SCAN": 4.14, "HISS": 4.03, "r²SCAN": 1.86}, "doubts_on_the_cross_section": "An attractive centre often captures much faster through its hydrogen-like states.", "direct_multiphonon_cross_section_at_300_K_cm²": {"HSE06": 4.3e-15, "DD-r²SCAN": 9.8e-18, "HISS": 1.4e-16}, "its_range_among_the_hybrids_in_decades": 2.6, "in_HSE06": {"coupling_eV_per_u½Å": 0.038, "coupling_taken_at": "Hf_Ga–v_Ga(-1)", "Sommerfeld_factor_at_300_K": 28.0, "coefficient_at_300_K_cm³_per_s": 2.6e-08, "cross_section_cm²": {"150 K": 4.2e-15, "450 K": 5e-15}, "its_activation_energy_near_300_K_eV": 0.01}}, "agreement_between_methods": {"the_level_lies": {"in the gap's lower half": "HSE06, DD-r²SCAN, HISS and r²SCAN"}, "the_lower_barrier_on_the_curves_is": {"the hole's": "HSE06, HISS and r²SCAN", "neither, within 0.05 eV or both too high": "DD-r²SCAN"}, "the_electron's_capture_is": {"inverted": "HSE06, DD-r²SCAN, HISS and r²SCAN"}, "the_hole's_capture_is": {"inverted": "HSE06, DD-r²SCAN, HISS and r²SCAN"}, "range_of_λ_among_the_hybrids_as_percent_of_its_mean": 12}, "atoms_in_HSE06": {"orbital_that_takes_the_carrier": "By Löwdin's projections at x = 0.5 and one k-point, which can make like atoms differ, it has 84% on O1 (mostly p), and 1% on the half of the atoms that is furthest from the defect.", "bonds_and_near_distances_that_change_most_Å_from_0_to_-1": ["Ga1–O10 2.052 → 2.293", "Ga1–O1 1.982 → 1.816", "Ga2–O11 2.022 → 2.184", "O1–Ga2 1.984 → 1.824", "O9–Ga4 2.116 → 2.022", "O6–O4 3.020 → 3.093", "O1–O6 3.050 → 3.119", "O10–Ga3 2.099 → 2.035", "O1–O4 3.047 → 3.093"], "shortest_distances_between_a_vacancy's_neighbours_Å": ["O–O 3.02 → 2.99 (3.04 in the perfect crystal)", "O–O 3.05 → 3.05 (2.95 in the perfect crystal)", "O–O 3.05 → 3.06 (2.95 in the perfect crystal)", "O–O 3.02 → 3.09 (3.04 in the perfect crystal)", "O–O 3.05 → 3.09 (2.95 in the perfect crystal)", "O–O 3.08 → 3.07 (2.96 in the perfect crystal)"], "columns": "atom | place at x = 0, in Å from the defect's middle | move to x = 1, in Å | moments at x = 0 and 1, in μB | Bader charges likewise", "about_those_places": "The cell is periodic, and some of these atoms lie nearer to each other, or to the defect's middle, by their images in the next cell than by these places."}, "curves_in_HSE06": {"columns": "x | Q in u½Å | the cell's energy in eV above its own minimum, of Hf_Ga–v_Ga(0) | of Hf_Ga–v_Ga(-1). Brackets mark a point that the curve leaves out, as one charge's electrons are changing their state there or before it, and a dash one that wasn't obtained.", "points": ["-1.54 | -4.19 | 2.639 | –", "-1.16 | -3.16 | 1.423 | –", "-0.78 | -2.11 | 0.611 | –", "-0.38 | -1.03 | 0.142 | (1.116)", "0.00 | 0.00 | 0.000 | (0.972)", "0.25 | 0.68 | 0.061 | 0.593", "0.50 | 1.36 | 0.244 | 0.271", "0.75 | 2.04 | 0.549 | 0.070", "1.00 | 2.72 | 0.974 | 0.000", "1.36 | 3.69 | (1.730) | 0.154", "1.70 | 4.62 | (2.342) | 0.619", "2.03 | 5.53 | – | 1.422", "2.36 | 6.43 | – | 2.627"]}, "host_crystal": {"primitive_cell_Å": ["0.0000 3.0398 0.0000", "-1.3888 0.0000 5.6410", "6.1283 -1.5199 0.0022"], "supercell_matrix": [[-2, -2, -1], [-4, 1, 0], [1, -1, -2]], "nearest_image_Å": 12.6, "means_over_directions_in_r²SCAN": {"optical_permittivity": 3.78, "static_permittivity": 11.0, "mean_longitudinal_optical_phonon_meV": 80}, "masses_of_one_band_and_valley_in_HSE06": {"electron": {"density_of_states": 0.27, "harmonic_mean": 0.27}, "hole": {"density_of_states": 3.7, "harmonic_mean": 3.6}}}, "notes_on_the_results": {"notes_with_values_in_HSE06_unless_they_name_another_method": ["In Hf_Ga–v_Ga(0), Hf has left its site.", "In Hf_Ga–v_Ga(-1), Hf has left its site.", "Hf_Ga–v_Ga(-1) is never the lowest charge (a negative U), by at least 0.06 eV: 0 and -2 are equal at 1.84 eV from the valence band's edge.", "In HSE06 the carrier changes its orbital on the defect between the minima. The curves keep to one orbital, so barriers beyond that change are less sure."]}, "run_times": ["HSE06 relaxation and search for lower electronic states in our DFT code, 3 runs (169 atoms): 31 to 56 s each on one H100.", "HSE06 in our DFT code: both charges' relaxations, the points of both curves, and the searches for lower electronic states (169 atoms): 278 s on one H100.", "HSE06 relaxation of the perfect supercell, and band edges in the primitive cell, in our DFT code (170 atoms): 19 s on one H200.", "HSE06 electron–phonon couplings with the band edges in our DFT code (169 atoms): 286 s on one H100.", "DD-r²SCAN in our DFT code: both charges' relaxations, the points of both curves, and the searches for lower electronic states (169 atoms): 399 s on one H100.", "DD-r²SCAN relaxation of the perfect supercell, and band edges in the primitive cell, in our DFT code (170 atoms): 17 s on one H200.", "HISS in our DFT code: both charges' relaxations, the points of both curves, and the searches for lower electronic states (169 atoms): 416 s on one H100.", "HISS relaxation of the perfect supercell, and band edges in the primitive cell, in our DFT code (170 atoms): 51 s on one H200.", "r²SCAN in our DFT code: both charges' relaxations, the points of both curves, and the searches for lower electronic states (169 atoms): 1,528 s on 32 vCPUs (AMD EPYC 9755).", "r²SCAN relaxation of the perfect supercell, and band edges in the primitive cell, in our DFT code (170 atoms): 20 s on 32 vCPUs (AMD EPYC)."]}